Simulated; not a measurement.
{"formula": "Ba2Sr2Bi2Se", "space_group": "I4/mmm", "property": "orbital make-up of the electronic states", "method": {"name": "r²SCAN+rVV10, with Löwdin's projections of the states", "program": "our DFT code", "known_error": "In our tests on 61 crystals, our DFT code and VASP agreed within 0.05 eV on a centre and 1 point on a share nine times in ten, but another choice of orbitals often changes a share by 10 to 60% of itself, and typically moves a centre by 0.1 eV, or by 0.3 for an early metal's d and 0.7 for a metal's p."}, "notes": ["Our DFT code projects the states on free atoms' orbitals, made orthogonal by Löwdin's method, and our own script averages over energy, so counts and shares are approximate.", "A shell's centre is the mean energy of the middle 80% of its filled states, over all its element's atoms, and its marks are the means around their 10% and 90% points. Its count includes its share of the bonds, so a formally empty shell has one too.", "Energies are from the valence-band top, and states are counted down to −17 eV. A shell may have gaps between its marks, so its centre is a mean and needn't be a level. Weight in a distant band can pull a mark far out, and the centre too.", "The shares of the highest filled and the lowest empty state are means over any states that are degenerate with them. Those within 0.3 eV can differ, since a flatter band nearby can outweigh that state.", "The rest of the states lies in shells that aren't named, such as most elements' outer s, or in no orbital, as between the atoms. Most metals' empty p shells aren't projected on, so their neighbours' counts and shares take in part of that weight.", "The empty d shells of Ba and Sr are projected on for the shares, and not for the counts.", "The d shells of Ba and Sr are wide enough to take in part of the neighbours' states, so their weight in the filled states can be too high.", "These states are calculated without spin–orbit coupling, which would split Ba 5p, Bi 6p and Se 4p, and could mix or swap the make-up of the band edges.", "The remaining notes are on the crystal's structure and ground state.", "The ground state's two gaps alone don't show whether spin–orbit coupling has inverted the bands.", "Without spin–orbit coupling, the gap in r²SCAN+rVV10 of a compound of Pb, Bi or Po can be far wider than the real one, as it is in PbTe and Bi₂Te₃.", "With spin–orbit coupling a gap in r²SCAN+rVV10 is usually too narrow, unless the bands are inverted, so it needn't be nearer the real one than the gap without."], "structure": {"cell": {"a": 5.645, "c": 18.354}, "sites": [["Ba", "4e", 0, 0, 0.178], ["Sr", "4c", 0, 0.5, 0], ["Bi", "4e", 0, 0, 0.3706], ["Se", "2a", 0, 0, 0]], "relaxed_in": "r²SCAN+rVV10", "starting_structure": "a calculated one from the Alexandria database"}, "values": {"filled_shells": {"Ba 5p": {"electrons_per_atom": 6.0, "centre_eV": -14.15, "lower_mark_eV": -14.3, "upper_mark_eV": -13.9}, "Bi 6s": {"electrons_per_atom": 1.9, "centre_eV": -9.54, "lower_mark_eV": -9.6, "upper_mark_eV": -9.5}, "Bi 6p": {"electrons_per_atom": 4.9, "centre_eV": -1.0, "lower_mark_eV": -1.6, "upper_mark_eV": -0.4}, "Se 4p": {"electrons_per_atom": 5.4, "centre_eV": -3.47, "lower_mark_eV": -4.1, "upper_mark_eV": -2.5}}, "shares_within_0.3_eV_of_the_valence_band_top_percent": {"Bi 6p": 76, "Ba 5d": 12, "Se 4p": 4, "Sr 4d": 3, "the rest": 5}, "shares_within_0.3_eV_of_the_conduction_band_bottom_percent": {"Ba 5d": 75, "Sr 4d": 11, "Bi 6p": 4, "Bi 6s": 1, "the rest": 9}, "shares_of_the_highest_filled_state_percent": {"Bi 6p": 77, "Ba 5d": 12, "Se 4p": 7, "Bi 6s": 1, "the rest": 3}, "shares_of_the_lowest_empty_state_percent": {"Ba 5d": 80, "Sr 4d": 14, "the rest": 6}}, "ground_state": {"method": "r²SCAN+rVV10", "program": "our DFT code", "energy_above_hull_meV_per_atom": 89, "magnetic_order": "none"}, "notes_on_the_results": {"notes": ["The highest energy at which Ba 5p holds most of the states is −14.04 eV, and the next band begins 0.65 eV above that."]}, "run_times": {"this_property": ["Our DFT code, r²SCAN+rVV10 single point with density of states, 2 runs (7 atoms, 6×6×6 k-mesh, 11×11×11 k-mesh for the density of states): 28 to 35 s each on 16 vCPUs (AMD EPYC).", "Of these, the runs added for the analysis of the shells (methods run: r²SCAN+rVV10) used 9.3 vCPU-minutes.", "Of these, the runs added for the analysis of the band edges (methods run: r²SCAN+rVV10) used 7.5 vCPU-minutes.", "A calculation may also rest on runs that weren't added for it."]}}